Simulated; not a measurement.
{"formula": "NiPtCuGa", "space_group": "Pmmm", "property": "electric field gradients and quadrupole couplings", "method": {"name": "r²SCAN", "program": "our DFT code", "known_error": "These runs use's own PAW data, which differ from the ground state's."}, "notes": ["The gradients are for atoms at rest. Vzz is the tensor's principal value of largest size. A coupling is the size of eQVzz/h, for the isotope's tabulated quadrupole moment Q (Stone, IAEA, INDC(NDS)-0833, 2021).", "Spin–orbit coupling is left out, which can move the gradients at and beside Pt. In our tests it moved some heavy elements' by next to nothing, and Bi's in Bi₂Se₃ by over half.", "We haven't compared a gradient at Pt with measurement, so the known error doesn't cover it."], "caution": "Some of these results are doubtful; see the notes after them.", "structure": {"cell": {"a": 3.561, "b": 3.777, "c": 3.785}, "sites": [["Ni", "1a", 0, 0, 0], ["Pt", "1g", 0, 0.5, 0.5], ["Cu", "1d", 0.5, 0, 0.5], ["Ga", "1f", 0.5, 0.5, 0]], "relaxed_in": "r²SCAN", "starting_structure": "a calculated one from the Alexandria database"}, "values": {"sites": {"Ni": {"Vzz_1e21_V_per_m2": -3.62, "asymmetry": 0.26, "isotope": "61Ni", "quadrupole_coupling_size_MHz": 14.2, "highest_NQR_line_MHz": 7.17}, "Pt": {"Vzz_1e21_V_per_m2": -19.6, "asymmetry": 0.48, "Vzz_axis": "along b"}, "Cu": {"Vzz_1e21_V_per_m2": -3.63, "asymmetry": 0.56, "isotope": "63Cu", "quadrupole_coupling_size_MHz": 19.3, "highest_NQR_line_MHz": 10.1}, "Ga": {"Vzz_1e21_V_per_m2": 2.26, "asymmetry": 0.3, "isotope": "69Ga", "quadrupole_coupling_size_MHz": 9.36, "highest_NQR_line_MHz": 4.75}}}, "ground_state": {"method": "r²SCAN", "program": "our DFT code", "energy_above_hull_meV_per_atom": 0, "magnetic_order": "none"}, "notes_on_the_results": {"notes": ["By Löwdin's projections in our DFT code, Pt's d orbitals hold 9.08 electrons, and dxy + dx²−y² − (dxz + dyz)/2 − dz² is −0.08, with z along the axis of Vzz. These counts move charge from anions to cations, so they compare only between sites with like neighbours, and to about 0.03 electron. A positive imbalance makes Vzz more positive, but uneven p orbitals, which aren't counted, often outweigh it.", "The gradient at Pt is what is left of large parts that cancel.", "The gradient at Ni is less sure than the known error says. In our repeats of gradients over 0.3 × 10²¹ V/m² that passed our other checks, our DFT code's and VASP's sizes differed by over a quarter at 17 of 48 sites of Ni, against 4% of the sites of most other elements.", "At Ni, Cu and Ga, a coarser mesh of k-points may change the gradient by up to a quarter, or by 0.04 × 10²¹ V/m² where it is small."]}, "run_times": {"this_property": ["Our DFT code, r²SCAN single point with electric field gradients (4 atoms, 19,404 k-points): 2.9 min on 4 vCPUs (Intel Xeon).", "Our DFT code, r²SCAN single point with electric field gradients on a coarser k-mesh as a check (4 atoms, 7,200 k-points): 44 s on 4 vCPUs (Intel Xeon).", "Our DFT code, r²SCAN single point (4 atoms, 4,056 k-points): 62 s on 4 vCPUs (AMD EPYC).", "Together these used 19 vCPU-minutes."]}}